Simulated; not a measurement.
{"formula": "Al8SbAs7", "space_group": "F-43m", "property": "doping limits", "method": {"name": "r²SCAN supercells of the charged native defects, at one k-point, corrected for their size, and set against HSE06's band edges, with the energies of some that come near setting a limit from a larger supercell of 128 atoms", "program": "VASP 6.6.1, with our DFT code for the band edges and the permittivity, and pydefect 0.10.1 for the correction", "known_error": "Where two crystals' limits differed by 0.75 eV or more, the one with the lower value had reached the higher measured carrier density in 26 of 26 p-type pairs, mostly against three oxides, and 36 of 47 n-type ones, and in wide gaps the limits can be too hopeful by 0.7 eV or more."}, "notes": ["The limits are from vacancies of Al, Sb and As; interstitial Al, Sb and As; the antisites As on Al, Sb on Al, Al on As and Al on Sb. Net charges are in brackets, with any spin. With its electrons paired, each is taken at its usual charges, or, if it has none, at growing charges of both signs, up to one that is too great for it, and beyond 4 only as far as its ions' full charges lead. Unpaired electrons are tried where one of those states has a level for them. A listed state needn't be the defect's stable one anywhere in the gap, and at a high charge may include carriers that the host traps beside it. The supercell has 64 atoms, and its images lie 11.5 Å apart. There, at one mean-value k-point, away from Γ, VASP relaxed 145 defect structures with PBEsol, and then, with r²SCAN, each defect's best at each charge that it held. A relaxation stops, often at its first step in the second functional, once it is predicted to gain under 4 meV more in the first or 8 meV in the second, and that gain is counted. One that runs out of steps may have up to 50 meV left. The size correction (after Kumagai and Oba) uses a static permittivity of 10.5.", "A limit is the Fermi level at which the first of these native defects costs nothing, and says nothing of whether a dopant dissolves or is shallow.", "The remaining notes are on the crystal's structure and ground state.", "The gap in r²SCAN is typically 20 to 30% too narrow, by our tests.", "With spin–orbit coupling a gap in r²SCAN is usually too narrow, so it needn't be nearer the real one than the gap without."], "caution": "Some of these results are doubtful; see the notes after them.", "values": {"host_band_gap_eV": 1.65, "p_type_limit_above_valence_band_eV": -0.33, "n_type_limit_below_conduction_band_eV": -0.7, "growth_for_these_limits": "the best for each doping"}, "structure": {"cell": {"a": 11.485}, "sites": [["Al", "16e", 0.13, 0.13, 0.13], ["Al", "16e", 0.6246, 0.6246, 0.6246], ["Sb", "4a", 0, 0, 0], ["As", "4b", 0.5, 0.5, 0.5], ["As", "24g", 0.5004, 0.25, 0.25]], "relaxed_in": "r²SCAN", "starting_structure": "an ordered model of a disordered alloy, made by putting other elements into a structure from the Materials Project or the Crystallography Open Database and relaxing it with the learned potential PET-OMat"}, "ground_state": {"method": "r²SCAN", "program": "our DFT code", "energy_above_hull_meV_per_atom": 20, "magnetic_order": "none"}, "notes_on_the_results": {"notes": ["Aligned by the mean electrostatic potential, HSE06's valence-band top lies 0.23 eV below r²SCAN's, and its conduction-band bottom 0.05 eV above r²SCAN's, whose gap is 1.37 eV with the supercell's settings. These values leave out spin–orbit coupling, which narrows the ground state's gap by 0.12 eV. The chemical potentials are bounded by the crystal's competing phases, calculated in our DFT code with r²SCAN at 0 K. Any lower form of its own formula is ignored. These energies put the crystal 20 meV per atom above its competing phases of other formulas, which is within the functional's error, so it is taken as level with them, which narrows the chemical potentials' range or fixes them.", "With r²SCAN, VASP also relaxed the defects that come within 0.2 eV of setting a limit in a larger supercell, of 128 atoms whose images lie 16.2 Å apart, and corrected them likewise. That changed their energies by +0.06 eV for interstitial Al (3+), −0.01 eV for Sb on Al (2+), −0.01 eV for the Al vacancy (3−) and +0.12 eV for Al on As (2−). The results include those changes, while the structures and the other defects' energies are the first cell's. The first cell alone gave a p-type limit of −0.32 eV and an n-type limit of −0.70 eV. In our tests, doubling the cell once more moved such defects' pinning levels by 0.03 eV on average, either way, and by 0.16 at most.", "p-type limit: −0.33 eV, counted from the valence-band top into the gap, and so inside the band. Only with the Fermi level there would interstitial Al (3+) and Sb on Al (2+) cost nothing. This is with chemical potentials, counted from the elements at 0 K, of −0.35 eV for Al, −0.19 eV for Sb and −0.91 eV for As, in equilibrium with solid AlAs from the Materials Project and solid AlSb from the Materials Project.", "In that growth, with the Fermi level at the valence-band top, the formation energies, in the order in which the donors would pin it, are 1.00 eV for interstitial Al (3+), 0.67 eV for Sb on Al (2+), 1.86 eV for the Sb vacancy (3+), 1.50 eV for As on Al (2+), 1.64 eV for interstitial Al (2+, spin 1/2), 1.94 eV for the Sb vacancy (2+, spin 1/2), 3.09 eV for interstitial Sb (3+), 3.32 eV for interstitial As (3+), 1.45 eV for Sb on Al (+, spin 1/2), 3.40 eV for interstitial As (2+, spin 1/2), 3.43 eV for interstitial Sb (2+, spin 1/2), 1.96 eV for the Sb vacancy (+), 1.99 eV for As on Al (+, spin 1/2), 2.25 eV for the As vacancy (+), 3.34 eV for interstitial Sb (+) and 3.39 eV for interstitial As (+). Where a defect costs more at a greater charge, by these energies it never takes that charge with the Fermi level in the gap. Interstitial Al (3+) has 3 As at 2.47 Å, 1 Sb at 2.59 Å and 1 Al at 2.99 Å.", "n-type limit: −0.70 eV, counted from the conduction-band bottom into the gap, and so inside the band. Only with the Fermi level there would the Al vacancy (3−) cost nothing. This is with chemical potentials, counted from the elements at 0 K, of 0.00 eV for Al, −0.54 eV for Sb and −1.25 eV for As, in equilibrium with elemental Al, solid AlAs from the Materials Project and solid AlSb from the Materials Project.", "In that growth, with the Fermi level at the conduction-band bottom, the formation energies, in the order in which the acceptors would pin it, are 2.11 eV for the Al vacancy (3−), 1.84 eV for Al on As (2−), 1.91 eV for Al on Sb (2−), 2.99 eV for the Sb vacancy (3−), 2.01 eV for the Al vacancy (2−, spin 1/2), 3.06 eV for the As vacancy (3−), 2.63 eV for the Sb vacancy (2−, spin 1/2), 3.11 eV for the As vacancy (2−, spin 1/2), 5.02 eV for interstitial As (3−), 5.66 eV for interstitial Sb (3−), 1.96 eV for Al on Sb (−, spin 1/2), 2.00 eV for Al on As (−, spin 1/2), 2.38 eV for the Sb vacancy (−), 4.79 eV for interstitial As (2−, spin 1/2), 2.43 eV for the As vacancy (−), 3.60 eV for interstitial As (−) and 4.31 eV for interstitial Sb (−). Where a defect costs more at a greater charge, by these energies it never takes that charge with the Fermi level in the gap. Around the Al vacancy (3−), its 3 nearest As (at first 2.46 Å away) move about 0.15 Å inwards, and its nearest Sb (at first 2.59 Å away) moves about 0.4 Å inwards.", "The As vacancy (3+) and the As vacancy (2+) are left out, since each doesn't hold that charge here, and takes electrons from the valence band or from distant atoms. Interstitial Sb (2−) is left out, since it doesn't hold that charge here, and gives electrons to the conduction band or to distant atoms. Whether a defect holds a charge was tested only in PBEsol or r²SCAN, so a state that is left out might be held with the Fermi level between r²SCAN's band edge and HSE06's. The p-type limit lies beyond r²SCAN's own band edge, so such a state could pin the Fermi level sooner. A hole or an electron in a wide orbital that is made of a band's own states is taken to move with that band's edge from r²SCAN to HSE06. The formation energies above include that change, which is 0.09 eV for interstitial Sb (3−). Far inside a band, a charge state that wasn't calculated can form first. So may one that the defect doesn't hold at the band's edge. Such a limit can therefore be too hopeful, by up to about 1 eV."]}, "run_times": {"this_property": ["Our DFT code, r²SCAN single point (16 atoms, 3×3×3 k-mesh): 7 s on 4 vCPUs (AMD EPYC).", "Our DFT code, HSE06 single point (16 atoms, 4×4×4 k-mesh): 30 s on 16 vCPUs (AMD EPYC).", "Our DFT code, r²SCAN single point with band energies (16 atoms, 4×4×4 k-mesh, bands at 4 k-points): 11 s on 4 vCPUs (AMD EPYC).", "Our DFT code, r²SCAN DFPT Γ-point phonons, permittivity and Born charges with their ground state (16 atoms, 4×4×4 k-mesh, 4×4×4 k-mesh for the density and further k-points of its own for the field's response): 36 s on 16 vCPUs (AMD EPYC).", "pydefect, finite-size charge corrections, 182 runs: 2 to 4 s each on 4 vCPUs, summing to 6.4 min.", "Its runs, timed or not, include those on the perfect crystal, and any on an element, but not those behind its hull of competing phases."]}}